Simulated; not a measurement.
{"material": "amorphous Si₅₁Al₄₉ oxynitride with 12% N", "nominal_atomic_percent": {"Al": 18.45, "N": 7.48, "O": 54.86, "Si": 19.2}, "how_its_cells_were_made": "The learned potential PET-MAD-S 1.6 cooled 6 melts of about 100 atoms (starting temperature 3800 to 4300 K) at 84 to 95 K/ps, with its pressure corrected to DFT's, to 45% of their starting temperature, and then to 300 K in a few ps. VASP, in r²SCAN+rVV10 without spin, then relaxed each glass's atoms and volume at 0 K. Springs kept the hot anions from pairing. So fast a quench leaves more disorder than a real glass has, and the composition may really crystallise or unmix.", "cell": "Number 5 of 6. One cell's values scatter about the glass's.", "atoms_in_the_cell": {"Al": 19, "N": 7, "O": 56, "Si": 19}, "structure": {"method": "A learned potential's quench, last relaxed in r²SCAN+rVV10 by our DFT code.", "cubic_cell_side_angstrom": 10.757, "positions_angstrom": {"Al": [[8.94, 1.13, 8.85], [0.87, 7.15, 8.19], [2.54, 6.95, 0.44], [3.18, 9.87, 10.53], [3.25, 1.51, 1.89], [8.43, 9.93, 3.21], [8.92, 4.11, 10.29], [5.29, 10.41, 5.76], [2.53, 2.86, 4.76], [5.29, 2.23, 5.94], [1.76, 4.43, 6.9], [10.2, 3.92, 4.78], [9.97, 6.74, 10.75], [0.75, 1.2, 3.56], [4.1, 5.29, 4.79], [9.03, 3.34, 7.23], [8.6, 6.32, 7.83], [10.1, 7.15, 5.32], [3.15, 4.24, 1.51]], "N": [[1.02, 7.11, 10.09], [3.79, 0.62, 0.46], [9.07, 0.43, 4.46], [5.34, 5.19, 8.57], [4.44, 3.06, 4.63], [9.54, 8.53, 10.43], [5.88, 5.31, 5.66]], "O": [[9.2, 5.7, 9.55], [4.31, 4.97, 2.94], [7.62, 5.66, 3.37], [5.95, 3.02, 7.26], [3.52, 6.92, 4.85], [3.85, 8.28, 0.38], [4.2, 0.92, 6.54], [8.9, 2.9, 9.01], [1.48, 9.67, 0.2], [2.53, 1.54, 3.45], [2.34, 2.61, 6.55], [2.41, 2.76, 0.66], [8.47, 6.41, 5.69], [10.56, 0.53, 8.77], [10.14, 6.97, 7.28], [2.62, 1.59, 8.88], [2.61, 4.42, 8.46], [10.13, 9.83, 6.55], [6.71, 9.05, 0.37], [0.18, 1.69, 2.01], [9.46, 3.74, 2.88], [4.58, 9.61, 4.41], [10.15, 6.23, 1.65], [6.56, 1.04, 5.46], [4.56, 7.6, 8.68], [6.45, 7.69, 4.63], [2.46, 4.61, 5.22], [10.4, 3.68, 0.31], [8.85, 10.15, 1.59], [10.62, 4.11, 6.64], [7.19, 7.18, 8.33], [0.96, 7.89, 5.28], [6.76, 9.84, 3.26], [4.45, 3.09, 9.89], [1.94, 6.35, 7.05], [5.3, 7.85, 2.34], [1.96, 6.65, 2.09], [5.9, 6.7, 10.7], [8.07, 0.1, 9.88], [9.45, 8.65, 4.28], [0.82, 8.97, 8.49], [3.58, 9.95, 8.85], [0.8, 10.38, 4.22], [8.63, 3.06, 5.36], [3.06, 8.62, 6.75], [6.74, 3.33, 3.05], [1.23, 4.29, 2.29], [3.41, 5.34, 0.06], [0.66, 2.69, 4.51], [8.62, 1.45, 7.09], [10.72, 5.69, 4.16], [1.68, 0.16, 6.89], [5.59, 9.44, 7.12], [7.83, 4.37, 0.89], [7.85, 4.7, 7.47], [4.42, 2.85, 1.92]], "Si": [[6.2, 4.6, 7.19], [2.41, 7.47, 5.83], [5.86, 6.72, 9.06], [5.15, 3.51, 3.19], [8.21, 1.42, 5.49], [0.41, 10.34, 7.66], [4.24, 8.92, 7.83], [0.63, 5.88, 2.61], [10.72, 3.23, 1.77], [0.43, 8.81, 10.16], [2.76, 1.25, 7.32], [5.52, 8.03, 0.77], [3.94, 4.54, 9.33], [10.21, 9.97, 4.95], [3.36, 1.95, 10.27], [5.69, 8.72, 3.65], [8.28, 9.65, 0.18], [7.91, 4.33, 2.48], [7.08, 6.23, 4.85]]}}, "density": {"method": "The volume that VASP's r²SCAN+rVV10 gave after the learned potential's quench.", "known_error": "It was 4% from the measured density (root mean square) in 45 oxide glasses and dense films.", "g_per_cm3": 2.72}, "thermal_conductivity": {"method": "Calculated by the harmonic theory of Allen and Feldman, in r²SCAN+rVV10 without spin, by our plane-wave PAW DFT code. That relaxed the cell's atoms again at its volume, to 0.003 eV/Å, and found its force constants by perturbation theory, at 500 eV and Γ. They were interpolated to 4×4×4 wavevectors, with the long-ranged forces of the Born charges. A mode's diffusivity sums its couplings to the others by the heat flux, and we gave that sum's delta function a Gaussian's standard deviation of 1.5 meV, which is four spacings of the lower half of the modes. The modes have Bose–Einstein statistics, and the structure is frozen at every temperature. Anharmonicity, the long free paths of sound waves, any electrons' heat and a film's interfaces are left out.", "known_error": "It usually reads low, and it failed its check on films. For about 55 bulk oxide glasses at room temperature, it gave a median 0.8 of the measured value, and 0.65 to 1.1 for eight in ten. About a quarter of those were measured as diffusivities, which we multiplied by our own heat capacities. For 19 oxide and nitride films the median was 0.8 too, but that range was 0.5 to 1.6, and it predicted the changes between one laboratory's films no better than assuming none. In–Zn and In–Ga–Zn oxides read 0.45 to 0.75, and no oxide of Hf or Zr could be checked. Other temperatures are nearly unchecked, and the cold values can be much lower still, as Si₃N₄'s was at 100 K.", "cautions": ["Some of these results are doubtful; see the notes after them."], "at_300_k_w_per_m_k": 1.04, "along_x_y_and_z_at_300_k_w_per_m_k": [1.02, 1.01, 1.08], "by_temperature_w_per_m_k": {"100 K": 0.433, "150 K": 0.655, "200 K": 0.821, "250 K": 0.944, "300 K": 1.04, "400 K": 1.16, "500 K": 1.23, "600 K": 1.28}, "notes_on_the_results": {"cautions": ["In this cell, halving or doubling the Gaussian changes the value at 100 K by 10%."]}}, "dielectric_response": {"method": "Perturbation theory in r²SCAN+rVV10 by our DFT code, on a shifted 2×2×2 mesh, with the ions' part from the harmonic modes at Γ. One soft mode can dominate that part in a cell.", "known_error": "These weren't themselves checked against measurements. In 356 oxide cells both constants were a median 2% above those of a method in VASP, whose static constant erred by about 25% against measured oxides. That one was 1.6 to 1.8 times too high for five of nine films with much La or Zr, and only 0.4 to 0.6 of the four highest measured constants, those of Nb₂O₅, SrTa₂O₆, LaLuO₃ and a bismuth borate.", "electronic_dielectric_constant": 2.63, "static_dielectric_constant": 6.12, "mean_born_charges_e": {"Al": 2.71, "N": -2.02, "O": -1.73, "Si": 3.14}}, "run_times": ["r²SCAN+rVV10 relaxation, perturbation theory with a field and Allen–Feldman sums in our DFT code (101 atoms): 386 s on 16 vCPUs (AMD EPYC)."]}